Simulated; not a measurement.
{"series": "surface segregation, as the dopant changes (its sublattice: anion sites; crystal: GaAs; face: (110); cover: none; strain: strained by −3.0% in its plane)", "what_changes": "the dopant", "about": "These values are gathered from the members' own records, and the series may have further members that aren't given here. A pair of members is compared in the methods that have both. The methods disagree on it if two put it in opposite orders, each by more than any stated margin, and it's otherwise too close to tell if one is within that margin. Signs are counted likewise. A percentage is null where the mean size is within the margin. Agreement between methods doesn't show that they're right.", "quantities": [{"quantity": "the segregation energy from a deep layer to the lowest site in the outermost layer of the atoms that it replaces, with any cover left in place, in eV", "methods_and_checks": ["Plane-wave PAW DFT on slabs in the DFT code, with no zero-point terms. The structures were relaxed with r²SCAN+rVV10, and any other method is a single point on those. This sort of step missed our check against measurements. Against 6 measured segregation enthalpies on Si(001) and Ge(001), r²SCAN+rVV10 was off by 0.29 eV on average (53% of their mean size), and too low in 4. On the same structures the error was 0.30 eV (53%) in HSE06-D3(BJ), 0.26 eV (47%) in rev-vdW-DF2, 0.28 eV (51%) in RPBE. Of 9 differences over 0.3 eV between those cases, r²SCAN+rVV10 had the right sign in 8, and was off by 0.39 eV (72%) on average. The references are all one laboratory's, from growth that may not have reached equilibrium, and no compound was checked. RPBE has no dispersion term, so can put a state that dispersion binds, as it does a large adsorbed molecule, far too high. The methods' agreement is therefore also counted without it. "], "members": [{"member": "C", "note": "The program warned of one of its states in HSE06-D3(BJ).", "r²SCAN+rVV10": 0.51, "HSE06-D3(BJ)": 0.26, "rev-vdW-DF2": 0.87, "RPBE": 0.79}, {"member": "P", "r²SCAN+rVV10": 0.25, "HSE06-D3(BJ)": 0.23, "rev-vdW-DF2": 0.29, "RPBE": 0.28, "ωB97M-V": 0.23}, {"member": "Sb", "r²SCAN+rVV10": -0.5, "HSE06-D3(BJ)": -0.43, "rev-vdW-DF2": -0.49, "RPBE": -0.5, "ωB97M-V": -0.46}], "agreement": {"margin": 0.03, "all methods but RPBE": {"on_each_member's_sign": {"agree": 3, "disagree": 0}, "on_each_pair's_order": {"agree": 2, "disagree": 0, "too_close_to_tell": 1}}, "all methods": {"on_each_member's_sign": {"agree": 3, "disagree": 0}, "on_each_pair's_order": {"agree": 2, "disagree": 0, "too_close_to_tell": 1}}, "HSE06-D3(BJ) against r²SCAN+rVV10": {"on_each_member's_sign": {"agree": 3, "disagree": 0}, "on_each_pair's_order": {"agree": 2, "disagree": 0, "too_close_to_tell": 1}, "mean_difference": -0.0667, "mean_absolute_difference_as_percent_of_the_mean_size": 27.0, "mean_absolute_difference_in_changes_between_members_as_percent_of_their_mean_size": 31.7}, "rev-vdW-DF2 against r²SCAN+rVV10": {"on_each_member's_sign": {"agree": 3, "disagree": 0}, "on_each_pair's_order": {"agree": 3, "disagree": 0}, "mean_difference": 0.137, "mean_absolute_difference_as_percent_of_the_mean_size": 32.5, "mean_absolute_difference_in_changes_between_members_as_percent_of_their_mean_size": 34.7}, "ωB97M-V against r²SCAN+rVV10": {"on_each_member's_sign": {"agree": 2, "disagree": 0}, "on_each_pair's_order": {"agree": 1, "disagree": 0}, "mean_difference": 0.01, "mean_absolute_difference_as_percent_of_the_mean_size": 8.0, "mean_absolute_difference_in_changes_between_members_as_percent_of_their_mean_size": 8.0}, "RPBE against r²SCAN+rVV10": {"on_each_member's_sign": {"agree": 3, "disagree": 0}, "on_each_pair's_order": {"agree": 3, "disagree": 0}, "mean_difference": 0.103, "mean_absolute_difference_as_percent_of_the_mean_size": 24.6, "mean_absolute_difference_in_changes_between_members_as_percent_of_their_mean_size": 27.7}}}, {"quantity": "the segregation energy from a deep layer to the lowest site in the second outermost layer of the atoms that it replaces, with any cover left in place, in eV", "methods_and_checks": ["Plane-wave PAW DFT on slabs in the DFT code, with no zero-point terms. The structures were relaxed with r²SCAN+rVV10, and any other method is a single point on those. This sort of step missed our check against measurements. Against 6 measured segregation enthalpies on Si(001) and Ge(001), r²SCAN+rVV10 was off by 0.29 eV on average (53% of their mean size), and too low in 4. On the same structures the error was 0.30 eV (53%) in HSE06-D3(BJ), 0.26 eV (47%) in rev-vdW-DF2, 0.28 eV (51%) in RPBE. Of 9 differences over 0.3 eV between those cases, r²SCAN+rVV10 had the right sign in 8, and was off by 0.39 eV (72%) on average. The references are all one laboratory's, from growth that may not have reached equilibrium, and no compound was checked. RPBE has no dispersion term, so can put a state that dispersion binds, as it does a large adsorbed molecule, far too high. The methods' agreement is therefore also counted without it. "], "members": [{"member": "C", "note": "The program warned of one of its states in HSE06-D3(BJ).", "r²SCAN+rVV10": -0.08, "HSE06-D3(BJ)": -0.1, "rev-vdW-DF2": -0.02, "RPBE": -0.05}, {"member": "P", "r²SCAN+rVV10": 0.01, "HSE06-D3(BJ)": 0.0, "rev-vdW-DF2": 0.02, "RPBE": 0.01, "ωB97M-V": 0.01}, {"member": "Sb", "r²SCAN+rVV10": -0.1, "HSE06-D3(BJ)": -0.08, "rev-vdW-DF2": -0.11, "RPBE": -0.1, "ωB97M-V": -0.08}], "agreement": {"margin": 0.03, "all methods but RPBE": {"on_each_member's_sign": {"agree": 1, "disagree": 0, "too_close_to_tell": 2}, "on_each_pair's_order": {"agree": 2, "disagree": 0, "too_close_to_tell": 1}}, "all methods": {"on_each_member's_sign": {"agree": 1, "disagree": 0, "too_close_to_tell": 2}, "on_each_pair's_order": {"agree": 2, "disagree": 0, "too_close_to_tell": 1}}, "HSE06-D3(BJ) against r²SCAN+rVV10": {"on_each_member's_sign": {"agree": 2, "disagree": 0, "too_close_to_tell": 1}, "on_each_pair's_order": {"agree": 2, "disagree": 0, "too_close_to_tell": 1}, "mean_difference": -0.00333, "mean_absolute_difference_as_percent_of_the_mean_size": 26.3, "mean_absolute_difference_in_changes_between_members_as_percent_of_their_mean_size": 36.4}, "rev-vdW-DF2 against r²SCAN+rVV10": {"on_each_member's_sign": {"agree": 1, "disagree": 0, "too_close_to_tell": 2}, "on_each_pair's_order": {"agree": 2, "disagree": 0, "too_close_to_tell": 1}, "mean_difference": 0.02, "mean_absolute_difference_as_percent_of_the_mean_size": 42.1, "mean_absolute_difference_in_changes_between_members_as_percent_of_their_mean_size": 63.6}, "ωB97M-V against r²SCAN+rVV10": {"on_each_member's_sign": {"agree": 1, "disagree": 0, "too_close_to_tell": 1}, "on_each_pair's_order": {"agree": 1, "disagree": 0}, "mean_difference": 0.01, "mean_absolute_difference_as_percent_of_the_mean_size": 18.2, "mean_absolute_difference_in_changes_between_members_as_percent_of_their_mean_size": 18.2}, "RPBE against r²SCAN+rVV10": {"on_each_member's_sign": {"agree": 2, "disagree": 0, "too_close_to_tell": 1}, "on_each_pair's_order": {"agree": 2, "disagree": 0, "too_close_to_tell": 1}, "mean_difference": 0.01, "mean_absolute_difference_as_percent_of_the_mean_size": 15.8, "mean_absolute_difference_in_changes_between_members_as_percent_of_their_mean_size": 27.3}}}]}